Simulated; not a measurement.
{"formula": "TaN", "space_group": "Fm-3m", "property": "phonon spectrum", "method": {"name": "harmonic phonons by finite displacements in r²SCAN", "program": "Our DFT code for the forces and phonopy 4.13 for the interpolation, with our own scripts for the force constants and sums", "known_error": "In our tests of r²SCAN, 11 of 136 crystals with a measured structure had an imaginary mode, and in 7 crystals whose lowest mode was at 20i to 73i cm⁻¹, VASP's lay within 9 cm⁻¹ of it."}, "notes": ["The force constants are from frozen waves at 8 distinct wavevectors, on a superlattice that is at least 12 Å across.", "The electrons are smeared by 0.15 eV, which weakens any anomaly that comes from the Fermi surface.", "The zone's boundary is listed only where a wave doubles the cell.", "In a metal an imaginary mode can depend on the functional: in our test on a compound without moments, one of about 70i cm⁻¹ in r²SCAN was a real 75 in PBEsol.", "The k-points can move a metal's low modes far: in our tests a denser mesh raised one by half in one metal, and made a large imaginary one real in another.", "The dispersion's lines are in the reciprocal axes of the conventional cell, and run from Γ up to the wave that doubles the primitive cell. A point with * is interpolated, which is least sure for the lowest branches, and can make a real mode imaginary.", "A negative frequency is an imaginary one.", "The values leave out spin–orbit coupling."], "caution": "Some of these results are doubtful; see the notes after them.", "structure": {"cell": {"a": 4.396}, "sites": [["Ta", "4a", 0, 0, 0], ["N", "4b", 0.5, 0.5, 0.5]], "relaxed_in": "r²SCAN", "starting_structure": "a calculated one from the Materials Project"}, "values": {"has_imaginary_modes": true, "most_imaginary_frequency_cm-1": -313, "most_imaginary_at": "X", "highest_frequency_cm-1": 597, "optical_frequencies_at_gamma_cm-1": [395, 395, 395], "frequencies_at_zone_boundary_cm-1": {"X": [-313, -100, -100, 413, 444, 444], "L": [88, 88, 104, 468, 571, 571]}, "dispersion_cm-1": {"(ζ, 0, 0)": {"ζ = 0": [0, 0, 0, 395, 395, 395], "ζ = 1/4*": [71, 71, 99, 408, 408, 511], "ζ = 1/2": [54, 54, 128, 416, 416, 592], "ζ = 3/4*": [-179, -89, -89, 434, 434, 497], "ζ = 1": [-313, -100, -100, 413, 444, 444]}, "(ζ, ζ, 0)": {"ζ = 0": [0, 0, 0, 395, 395, 395], "ζ = 1/4*": [87, 88, 121, 417, 509, 517], "ζ = 1/2": [-77, 107, 114, 405, 537, 592], "ζ = 3/4*": [-225, -96, -96, 405, 504, 520], "ζ = 1": [-313, -100, -100, 413, 444, 444]}, "(ζ, ζ, ζ)": {"ζ = 0": [0, 0, 0, 395, 395, 395], "ζ = 1/8*": [63, 63, 93, 439, 439, 441], "ζ = 1/4": [88, 88, 130, 500, 517, 517], "ζ = 3/8*": [89, 89, 116, 493, 562, 562], "ζ = 1/2": [88, 88, 104, 468, 571, 571]}}, "density_of_states": {"bin_width_cm-1": 40, "percent_of_modes": [2, 9, 14, 3, 0, 0, 0, 0, 0, 0, 12, 11, 7, 9, 11], "percent_imaginary": 21.8}, "mean_frequency_cm-1": null, "zero_point_energy_meV_per_atom": null, "vibrational_entropy_J_per_K_mol_atoms": null, "isochoric_heat_capacity_J_per_K_mol_atoms": null}, "ground_state": {"method": "r²SCAN", "program": "our DFT code", "energy_above_hull_meV_per_atom": 397, "magnetic_order": "none"}, "notes_on_the_results": {"notes": ["There are imaginary modes at 4 of the 8 wavevectors that were calculated. The lowest calculated mode is 313i cm⁻¹ at X. It has 67% of its kinetic energy on Ta and 33% on N, and moves the atoms mostly along the wavevector. N moves furthest. So the crystal, as calculated, would distort at 0 K.", "The sums over the modes don't count as values, since they need every mode to be real. With every imaginary mode, which is 21.8% of all, taken as a real one of the same size, the sums over the zone give a mean frequency of 298 cm⁻¹, a zero-point energy of 55.4 meV per atom, and at 298 K an entropy of 27.5 and a heat capacity of 20.1 J/(K·mol of atoms). The lowest gap in the spectrum runs from 133 to 395 cm⁻¹.", "The remaining notes are on the crystal's structure and ground state.", "The crystal lies 397 meV per atom above another structure of this formula, a measured one (COD 2106407) in space group P-62m."]}, "run_times": {"this_property": ["Our DFT code, r²SCAN single point (2 atoms, 24×24×24 k-mesh): 8 s on 4 vCPUs (Intel Xeon).", "Our DFT code, r²SCAN single point, 11 runs: from 30 s (2 atoms, 24×24×24 k-mesh) to 93 s (8 atoms, 3,456 k-points) on 16 vCPUs, summing to 11 min.", "phonopy, phonon spectrum and thermal properties from given force constants (2 atoms): 2 s on 4 vCPUs (AMD EPYC).", "phonopy, phonon density of states from given force constants (2 atoms): 2 s on 4 vCPUs (AMD EPYC).", "phonopy, phonon dispersion from given force constants (2 atoms): 2 s on 4 vCPUs (AMD EPYC).", "Together these used 2.8 vCPU-hours."]}}